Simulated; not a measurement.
{"formula": "Sr8Sb5Br", "space_group": "I-4", "property": "Bader charges", "method": {"name": "r²SCAN+rVV10, with Bader's analysis of the density", "program": "our DFT code", "known_error": "In our tests on over 100 crystals, our DFT code's and VASP's mean charges of an element differed by 0.01 e in the median, and by about 0.3 e at most, in perchlorates, where our DFT code's match a calculation with all the electrons."}, "notes": ["A Bader charge is not an oxidation state: in a salt it's usually smaller, and in an alloy it also counts how the atoms share the space.", "Our own script averages the atoms' charges, and gives any maximum of the density on a bond between two like atoms of a non-metal or metalloid to those atoms.", "The values leave out spin–orbit coupling.", "The remaining notes are on the crystal's structure and ground state.", "The gap in r²SCAN+rVV10 is typically 20 to 30% too narrow, by our tests.", "With spin–orbit coupling a gap in r²SCAN+rVV10 is usually too narrow, so it needn't be nearer the real one than the gap without."], "structure": {"cell": {"a": 9.913, "c": 9.979}, "sites": [["Sr", "8g", 0.0715, 0.1727, 0.3003], ["Sr", "8g", 0.0758, 0.3158, 0.9323], ["Sb", "2a", 0, 0, 0], ["Sb", "8g", 0.1309, 0.2495, 0.6173], ["Br", "2c", 0, 0.5, 0.25]], "relaxed_in": "r²SCAN+rVV10", "starting_structure": "a calculated one from the Alexandria database"}, "values": {"mean_charges_e": {"Sr": 1.39, "Sb": -2.03, "Br": -0.93}, "mean_basin_volumes_Å3": {"Sr": 21.8, "Sb": 54.8, "Br": 42.2}}, "ground_state": {"method": "r²SCAN+rVV10", "program": "our DFT code", "energy_above_hull_meV_per_atom": 7, "magnetic_order": "none"}, "run_times": {"this_property": ["Our DFT code, r²SCAN+rVV10 single point with Bader charges (14 atoms, 96 k-points): 15 s on 16 vCPUs (AMD EPYC)."]}}